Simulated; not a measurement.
{"title": "In(CH₃)₂* + H* → InCH₃* + CH₄(g), at two bonded surface atoms (Al–H and N–In(CH₃)₂) on AlN(10-10)", "sort": "elimination from an adsorbed fragment", "process": "epitaxy on AlN from the vapour, or its doping, pretreatment or contamination", "equation": "In(CH₃)₂* + H* → InCH₃* + CH₄(g)", "surface": "AlN(10-10): the unreconstructed m-plane. It is clean but for the reacting site. The site is two bonded surface atoms (Al and N), of which the first bears H and the second In(CH₃)₂. In the equation, * marks a group on the surface.", "series": [{"series": "elimination from an adsorbed fragment, as the reaction changes (crystal: AlN; face: (10-10); cover of the other sites: none; site: two bonded surface atoms; group's atom: the anion)", "what_changes": "the reaction", "here": "In(CH₃)₂* + H* → InCH₃* + CH₄(g), at two bonded surface atoms (Al–H and N–In(CH₃)₂)"}, {"series": "elimination from an adsorbed fragment, as the crystal changes (reaction: In(CH₃)₂* + H* → InCH₃* + CH₄(g); face: (10-10); cover of the other sites: none; site: two bonded surface atoms; group's atom: the anion)", "what_changes": "the crystal", "here": "AlN, at two bonded surface atoms (Al–H and N–In(CH₃)₂)"}], "method": {"slab": "The slab has 6 atomic layers, and was built at the bulk's r²SCAN+rVV10 lattice constants. Its lowest two layers are held, as is the underside's ending of H. The top's reconstruction and cover were chosen, and weren't tested against others. For this record DFT relaxed all but the 48 held atoms of the slab's 122 (Al₄₈InC₂H₂₃N₄₈), in a periodic cell of 12.42 by 9.95 Å at 90° (1.23 nm²) that is 25 Å high. Any DFT that went into making the slab beforehand, as for its lattice constants, was done in our DFT code, another plane-wave PAW code.", "dft": "Plane-wave PAW DFT in VASP 6.6.1, with a cutoff of 500 eV, a 2×2 mesh of k-points shifted from Γ by 0.5 and 0.5 of a step, Gaussian smearing of 0.02 eV and a dipole correction. Each gas is one molecule in a box, at the same cutoff. The PAW datasets are VASP's Al, C_GW_new, H_GW, In_d and N_GW_new, whose projectors are applied in real space on slabs. Structures were converged on r²SCAN+rVV10's own forces, to 0.03 eV/Å unless a doubt says otherwise, by our optimiser, in which a learned potential only chooses the next point, or for some of this step's minima by a preconditioned L-BFGS on DFT's forces alone. Each energy is then a single point from a fresh start, with its total moment held at a whole number. Where a closed shell on a slab had orbitals that polarise easily, or a narrow gap, a start with opposed moments was tried too, and a triplet if that won, if the gap was narrow or, in r²SCAN+rVV10, if one atom had filled and empty levels close together. A molecule with a small gap was tried at other total moments. Other methods began from r²SCAN+rVV10's moments, and on a slab kept an open shell's total. The lowest state is given, and that search can miss a lower one. The values in HSE06-D3(BJ), rev-vdW-DF2 and RPBE are such single points on r²SCAN+rVV10's structures, and not those methods' own minima or saddles. RPBE has no dispersion term, so can put a state that dispersion binds, as it does a large adsorbed molecule, far too high. Short launches in RPBE start each run, seed its spins, and print the charges of r²SCAN+rVV10's orbitals, which they then hold still. Their energies and forces, of which VASP can warn, aren't used.", "search": "Paths were searched with the potential PET-MAD (PET-MAD-S 1.6, learned from r²SCAN without spin), with D3(BJ) added. From 2 choices of reacting atoms it relaxed 144 poses with the bonds half made, tried to climb from 17 of them to saddles, and drove the bonds from 10 other starts, and found 4 paths, repeats included. 3 of the lowest paths were then tried in DFT. The record gives one that runs downhill from the gas if there is one, and otherwise the lowest, preferring those without side reactions. Each saddle has a negative curvature in DFT, and was followed down on both sides. A lower path, or another reaction altogether, may exist. For the product, DFT also began from a like step's form, with this step's elements put in and relaxed on a learned potential.", "zero_point_terms": "They are harmonic, from the vibrations of 14 atoms at and around the reacting bonds, with all the others held. Each is for r²SCAN+rVV10's own states, and needn't suit a method whose value is between others. DFT's are from central differences of 0.03 Å, which soften the turning of an X–H, so that a free H₂'s or HF's reads up to about 200i cm⁻¹. "}, "known_errors": ["This sort of step hasn't been checked against measurements. Where 17 of our saddles' energies from the gas were set against experiments, mostly for small molecules on silicon and metals, r²SCAN+rVV10 was off by 0.38 eV on average (70% of their mean size), and too low in 16. On the same structures the error was 0.30 eV (55%) in rev-vdW-DF2, 0.28 eV (51%) in RPBE. These checks, and any counts of repeated searches, are from calculations in our DFT code, another code. On our DFT code's structures for 81 cases, VASP's barriers and energies differed from that code's by a mean 0.016 eV in r²SCAN+rVV10 (1.4% of their mean size), by 0.009 eV or less in HSE06-D3(BJ) and RPBE (under 1%), and by 0.031 eV in rev-vdW-DF2 (3%). In the 38 quickest of 64 cases that were repeated whole, r²SCAN+rVV10's values differed by a median 0.013 eV (1%). But three of those searches ended with another path or site, and had values up to fourfold, or 1.5 eV, apart.", "In 94 random steps of this kind, a second search with two to four times the tries found a path more than 0.1 eV lower, or one with no barrier, in 6, where barriers averaged 1.0 eV. Six slower ones hadn't ended, and neither search can find a mechanism that wasn't among its routes.", "In our DFT code, a finer k-mesh moved barriers and reaction energies by under 0.01 eV on average (under 1%), and by 0.17 eV at most.", "Energies are electronic ones, extrapolated to no smearing, with no zero-point, thermal or entropy terms and no spin–orbit coupling. They hold for this slab and coverage, and the slab's size wasn't varied for this case."], "doubts": ["Some of these results are doubtful; see the notes after them."], "reacting_bonds": {"site_and_mechanism": "the group's CH₃ leaves with the other site's H", "bonds_to_form": ["C119–H113"], "bonds_to_break": ["In114–C119", "Al2–H113"]}, "outcome": "Two saddles were found on the path.", "values": [{"quantity": "barrier, for a later part of the step", "definition": "The energy of saddle 2 less that of the path's start. It's the path's largest rise from a minimum to a later saddle.", "eV": {"r²SCAN+rVV10": 1.4, "HSE06-D3(BJ)": 1.45, "rev-vdW-DF2": 1.27, "RPBE": 1.5}, "agreement": "The slab's 3 methods with dispersion span 0.18 eV, or 13% of r²SCAN+rVV10's value.", "zero_point_term_to_add_eV": {"r²SCAN+rVV10": -0.07}}, {"quantity": "reverse barrier, for a part of the step, with further reactions", "definition": "The energy of saddle 2 less that of the path's end. It's the largest such rise on the way back from the path's end. It isn't that of the equation as written, since other bonds have changed too (in the path's end, In114–C115 parted).", "eV": {"r²SCAN+rVV10": 1.73, "HSE06-D3(BJ)": 1.8, "rev-vdW-DF2": 1.81, "RPBE": 1.98}, "agreement": "The slab's 3 methods with dispersion span 0.08 eV, or 5% of r²SCAN+rVV10's value.", "zero_point_term_to_add_eV": {"r²SCAN+rVV10": -0.15}}, {"quantity": "reaction energy, with further reactions", "definition": "The energy of the products apart less that of the surface before the step. It's negative where the step releases energy. The surface after was relaxed from this path's end, and may not be in its lowest form. It isn't that of the equation as written, since other bonds have changed too (in the surface after the step, In114–C115 parted).", "eV": {"r²SCAN+rVV10": -0.42, "HSE06-D3(BJ)": -0.35, "rev-vdW-DF2": -0.63, "RPBE": -0.87}, "agreement": "The slab's 3 methods with dispersion agree on the sign, and span 0.28 eV, or 67% of r²SCAN+rVV10's value. RPBE, without dispersion, has the same sign as r²SCAN+rVV10.", "zero_point_term_to_add_eV": {"r²SCAN+rVV10": 0.03}}, {"quantity": "reaction energy to the lowest product found", "definition": "The same equation's energy, to the lowest product found, which DFT relaxed from a form that this or a like step had reached. This case's series take this value. Its route or site, before it relaxed: with the InCH₃ between its own N and an Al. In it Al2 is bonded to N6, N22 and N23; N6 is bonded to Al2, Al27, Al26 and In114; Al10 is bonded to N14, N31, N30 and In114; In114 is bonded to C115, N6 and Al10.", "eV": {"r²SCAN+rVV10": 0.0, "HSE06-D3(BJ)": 0.03, "rev-vdW-DF2": -0.16, "RPBE": -0.59}, "agreement": "The slab's 3 methods with dispersion lie on both sides of zero, and span 0.19 eV."}, {"quantity": "reaction energy before anything leaves, with further reactions", "definition": "The energy of the path's end less that of the surface before the step. It isn't that of the equation as written, since other bonds have changed too (in the path's end, In114–C115 parted).", "eV": {"r²SCAN+rVV10": -0.81, "HSE06-D3(BJ)": -0.79, "rev-vdW-DF2": -0.94, "RPBE": -0.78}, "agreement": "The slab's 3 methods with dispersion agree on the sign, and span 0.15 eV, or 19% of r²SCAN+rVV10's value. RPBE, without dispersion, has the same sign as r²SCAN+rVV10.", "zero_point_term_to_add_eV": {"r²SCAN+rVV10": 0.06}}, {"quantity": "desorption energy of what leaves, with further reactions", "definition": "The energy of the products apart less that of the path's end. It includes the surface's relaxation afterwards, and no barrier to it was searched for. It isn't that of the equation as written, since other bonds have changed too (in the surface after the step, In114–C115 parted; in the path's end, In114–C115 parted).", "eV": {"r²SCAN+rVV10": 0.39, "HSE06-D3(BJ)": 0.44, "rev-vdW-DF2": 0.31, "RPBE": -0.09}, "agreement": "The slab's 3 methods with dispersion agree on the sign, and span 0.13 eV, or 33% of r²SCAN+rVV10's value. RPBE, without dispersion, has the opposite sign to r²SCAN+rVV10.", "zero_point_term_to_add_eV": {"r²SCAN+rVV10": -0.04}}], "notes": ["Where two minima follow each other on the path, the saddle between them wasn't located. They can differ in conformation or in bonding.", "No rate is given, since the barrier or the vibrations that were calculated don't support one.", "HSE06-D3(BJ)'s exact exchange is on VASP's coarser grid (PRECFOCK = Fast). "], "states": {"about": "All of these are r²SCAN+rVV10's, unless a key names another method. An atom's number is its place in the cell, and a bonded neighbour is any atom within about 1.3 times the sum of the covalent radii, which at a saddle can be a mere contact. Energies count from the surface before the step, with any arriving gas far away. An imaginary wavenumber is from DFT's curvature along a direction that the optimiser's model gave, so its size is roughly a lower limit. Stiff vibrations are the harmonic ones above 1300 cm⁻¹, of the atoms around the reacting bonds alone. A slab's gap and edges are those of the whole thin slab at its k-points, surface states and underside included, so they aren't the material's own. Those points omit Γ, so they can overstate even the slab's gap, and serve only to compare states. Where a molecule has no bound empty level, its LUMO is a state of its box. The dipole is the whole cell's, and is positive where its positive end is on top. Bader's charges are from VASP's smooth valence density, in basins that critic2 found, and in tests lay up to 0.23 e from those of our DFT code (about 6% of Si's, and 10% of H's). ", "in_order": [{"state": "the surface before the step", "is": "a minimum", "energy_eV": 0.0, "lengths_Å": {"C119–H113": 3.66, "In114–C119": 2.17, "Al2–H113": 1.69}, "bonded_neighbours_Å": {"Al2": "H113 1.69, N23 1.87, N6 1.87, N22 1.88", "H113": "Al2 1.69, In114 2.12", "In114": "H113 2.12, C115 2.16, C119 2.17, N6 2.23", "C119": "H122 1.09, H121 1.09, H120 1.10, In114 2.17"}, "bader_charges_e": {"Al2": 2.38, "H113": -0.7, "In114": 1.26, "C119": -0.34}, "gap_eV": {"r²SCAN+rVV10": 3.32, "HSE06-D3(BJ)": 4.1}, "band_edges_from_the_vacuum_eV": {"r²SCAN+rVV10": {"highest_filled": -5.8, "lowest_empty": -2.47}, "HSE06-D3(BJ)": {"highest_filled": -6.29, "lowest_empty": -2.19}}, "dipole_e_Å": 0.97}, {"state": "the path's start", "is": "a minimum", "energy_eV": -0.47, "lengths_Å": {"C119–H113": 2.85, "In114–C119": 2.93, "Al2–H113": 1.72}, "bonded_neighbours_Å": {"Al2": "H113 1.72, N23 1.86, N22 1.87, N6 1.88", "H113": "Al2 1.72, In114 2.07", "In114": "H113 2.07, C115 2.14, N6 2.25, N7 2.27", "C119": "H121 1.09, H120 1.10, H122 1.10, Al3 2.01"}, "bader_charges_e": {"Al2": 2.38, "H113": -0.66, "In114": 1.38, "C119": -0.71}, "gap_eV": {"r²SCAN+rVV10": 3.11, "HSE06-D3(BJ)": 3.89}, "dipole_e_Å": 1.15, "other_bonds_since_the_reactants": "Al3–C119 and N7–In114 formed"}, {"state": "saddle 1", "is": "a saddle", "energy_eV": -0.16, "lengths_Å": {"C119–H113": 2.78, "In114–C119": 3.35, "Al2–H113": 2.66}, "angles_deg": {"In114–C119–H113": 31, "Al2–H113–C119": 99}, "bonded_neighbours_Å": {"Al2": "N6 1.82, N23 1.82, N22 1.84", "H113": "In114 1.75", "In114": "H113 1.75, C115 2.16, N7 2.30, N6 2.32", "C119": "H121 1.09, H120 1.10, H122 1.10, Al3 1.98"}, "bader_charges_e": {"Al2": 2.35, "H113": -0.38, "In114": 1.28, "C119": -0.63}, "gap_eV": {"r²SCAN+rVV10": 3.26, "HSE06-D3(BJ)": 4.03}, "dipole_e_Å": 1.0, "other_bonds_since_the_reactants": "Al3–C119 and N7–In114 formed"}, {"state": "intermediate 1", "is": "a minimum", "energy_eV": -0.19, "lengths_Å": {"C119–H113": 2.88, "In114–C119": 3.44, "Al2–H113": 3.48}, "other_bonds_since_the_reactants": "Al3–C119 and N7–In114 formed"}, {"state": "intermediate 2", "is": "a minimum", "energy_eV": -0.2, "lengths_Å": {"C119–H113": 2.89, "In114–C119": 3.49, "Al2–H113": 3.74}, "other_bonds_since_the_reactants": "Al3–C119, N7–In114 and Al10–C115 formed"}, {"state": "saddle 2", "is": "a saddle", "energy_eV": 0.93, "lengths_Å": {"C119–H113": 1.5, "In114–C119": 3.37, "Al2–H113": 3.1}, "angles_deg": {"In114–C119–H113": 14, "Al2–H113–C119": 123}, "imaginary_wavenumber_per_cm": 988, "bonded_neighbours_Å": {"Al2": "N6 1.80, N23 1.82, N22 1.83", "H113": "In114 1.95", "In114": "H113 1.95, C115 2.23, N6 2.33, N7 2.53", "C119": "H121 1.09, H120 1.10, H122 1.11, Al3 2.11"}, "bader_charges_e": {"Al2": 2.33, "H113": -0.02, "In114": 0.81, "C119": -0.61}, "gap_eV": {"r²SCAN+rVV10": 2.7, "HSE06-D3(BJ)": 3.21}, "dipole_e_Å": 1.14, "other_bonds_since_the_reactants": "Al3–C119 and N7–In114 formed"}, {"state": "the path's end", "is": "a minimum", "energy_eV": -0.81, "lengths_Å": {"C119–H113": 1.1, "In114–C119": 5.07, "Al2–H113": 3.86}, "bonded_neighbours_Å": {"Al2": "N6 1.81, N23 1.81, N22 1.82", "H113": "C119 1.10", "In114": "N6 2.40, N5 2.59", "C119": "H120 1.09, H121 1.09, H113 1.10, H122 1.11, Al3 2.52"}, "bader_charges_e": {"Al2": 2.33, "H113": 0.02, "In114": 0.62, "C119": -0.21}, "gap_eV": {"r²SCAN+rVV10": 2.18, "HSE06-D3(BJ)": 2.89}, "dipole_e_Å": 1.14, "other_bonds_since_the_reactants": "Al3–C119, N5–In114 and Al10–C115 formed, and H113–In114 and In114–C115 parted"}, {"state": "the surface after the step", "is": "a minimum", "stiff_vibrations_per_cm": [1433, 1446, 2919, 3008, 3049], "bonded_neighbours_Å": {"Al2": "N6 1.81, N23 1.81, N22 1.82", "In114": "N6 2.40, N5 2.62"}, "bader_charges_e": {"Al2": 2.34, "In114": 0.64}, "gap_eV": {"r²SCAN+rVV10": 2.18, "HSE06-D3(BJ)": 2.9}, "band_edges_from_the_vacuum_eV": {"r²SCAN+rVV10": {"highest_filled": -5.22, "lowest_empty": -3.03}, "HSE06-D3(BJ)": {"highest_filled": -5.66, "lowest_empty": -2.76}}, "dipole_e_Å": 0.96, "other_bonds_since_the_reactants": "N5–In114 and Al10–C115 formed, and In114–C115 parted"}, {"state": "the leaving gas", "is": "a molecule of CH₄", "lengths_Å": {"C119–H113": 1.09}, "bonded_neighbours_Å": {"H113": "C119 1.09", "C119": "H121 1.09, H113 1.09, H120 1.09, H122 1.09"}, "bader_charges_e": {"H113": 0.01, "C119": -0.03}, "homo_lumo_gap_eV": {"r²SCAN+rVV10": 9.68, "HSE06-D3(BJ)": 10.16}}]}, "structures": {"about": "Positions in Å of the reacting groups and the atoms that hold them, with the vacuum along +z. The slab is periodic in its plane, so two bonded atoms may be printed a cell apart. The minima and saddles are r²SCAN+rVV10's.", "the path's start": "Al2 4.70 2.49 13.71; Al3 7.77 2.42 13.82; N5 1.56 4.35 13.75; N6 4.72 4.37 13.72; N7 7.64 4.32 13.79; N22 3.13 1.87 12.91; N23 6.23 1.87 12.85; H113 5.10 2.38 15.38; In114 6.11 4.19 15.47; C115 6.12 5.00 17.45; C119 7.88 1.87 15.75; H120 7.80 2.59 16.58; H121 7.21 1.04 15.97; H122 8.90 1.47 15.86", "saddle 1": "Al2 4.70 2.56 13.56; Al3 7.81 2.44 13.87; N5 1.56 4.35 13.74; N6 4.71 4.37 13.72; N7 7.65 4.33 13.80; N22 3.13 1.87 12.91; N23 6.24 1.87 12.90; H113 5.61 2.92 16.04; In114 6.15 4.50 15.52; C115 6.18 6.45 16.46; C119 8.16 1.83 15.73; H120 8.28 2.63 16.47; H121 7.38 1.16 16.12; H122 9.08 1.23 15.76", "saddle 2": "Al2 4.68 2.53 13.52; Al3 7.76 2.51 13.83; N5 1.56 4.34 13.74; N6 4.69 4.33 13.70; N7 7.68 4.37 13.77; N22 3.11 1.86 12.88; N23 6.25 1.86 12.89; H113 6.86 2.73 15.71; In114 5.97 4.47 15.64; C115 5.31 6.57 15.97; C119 8.04 1.80 15.79; H120 8.72 2.48 16.32; H121 7.41 1.30 16.53; H122 8.60 0.95 15.36", "the path's end": "Al2 4.66 2.48 13.47; Al3 7.76 2.58 13.60; N5 1.61 4.33 13.79; N6 4.60 4.26 13.77; N7 7.75 4.35 13.74; N22 3.08 1.85 12.82; N23 6.25 1.85 12.85; H113 7.77 2.87 15.72; In114 3.28 4.23 15.77; C115 4.62 6.96 15.76; C119 7.73 1.80 16.00; H120 8.61 1.58 16.60; H121 6.82 1.65 16.58; H122 7.71 1.04 15.19"}, "notes_on_the_results": {"doubts": ["As relaxed, the path's start differs from the surface as it was built and described: it has gained 1 Al–C bond and 1 N–In bond and has lost 1 In–C bond.", "At the path's start In114–C119 parted already. No saddle was located for that, and one may lie higher.", "By the path's end, In114–C115 parted too. The equation doesn't show that, and the energies include it.", "The barrier counts from the path's start, in which a bond has already changed, and which lies 0.47 eV below the surface from which the reaction energy counts."]}, "run_times": ["relaxations with the learned potential PET-MAD and D3(BJ) (122 atoms): 68 s on 8 vCPUs (Intel Xeon).", "search for the step's paths with the learned potential PET-MAD and D3(BJ) (122 atoms): 2,956 s on 16 vCPUs (Intel Xeon).", "r²SCAN+rVV10 relaxation in VASP, with the learned potential PET-MAD choosing the steps, 4 runs (117 to 122 atoms): 385 to 3,859 s each on 32 vCPUs (AMD EPYC, Intel Xeon).", "r²SCAN+rVV10 single point in VASP, after a rough start in RPBE, 12 runs (117 to 122 atoms): 245 to 2,403 s each on 32 vCPUs (AMD EPYC, Intel Xeon).", "r²SCAN+rVV10 search for saddles and their ends in VASP, with the learned potential PET-MAD choosing the steps (122 atoms): 45,602 s on 32 vCPUs (Intel Xeon).", "r²SCAN+rVV10 relaxation of a molecule in VASP, with the learned potential PET-MAD choosing the steps (5 atoms): 91 s on 8 vCPUs (AMD EPYC).", "r²SCAN+rVV10 single point of a molecule in VASP, after a rough start in RPBE (5 atoms): 113 s on 8 vCPUs (AMD EPYC).", "r²SCAN+rVV10 relaxation in VASP, by a preconditioned L-BFGS (117 atoms): 1,026 s on 32 vCPUs (AMD EPYC).", "rev-vdW-DF2 single point of a molecule in VASP, after a rough start in RPBE (5 atoms): 36 s on 8 vCPUs (AMD EPYC).", "RPBE single point of a molecule in VASP, after a rough start in RPBE (5 atoms): 19 s on 8 vCPUs (AMD EPYC).", "HSE06-D3(BJ) single point of a molecule in VASP, after a rough start in RPBE (5 atoms): 30 s on 8 vCPUs (AMD EPYC).", "rev-vdW-DF2 single point in VASP, after a rough start in RPBE, 7 runs (117 to 122 atoms): 237 to 498 s each on 16 vCPUs (AMD EPYC, Intel Xeon).", "RPBE single point in VASP, after a rough start in RPBE, 7 runs (117 to 122 atoms): 283 to 448 s each on 16 vCPUs (AMD EPYC).", "HSE06-D3(BJ) single point in VASP, after a rough start in RPBE, 7 runs (117 to 122 atoms): 1,251 to 2,075 s each on 32 vCPUs (AMD EPYC, Intel Xeon).", "r²SCAN+rVV10 force constants by finite differences in VASP, 6 runs (117 to 122 atoms): 6,382 to 9,958 s each on 32 vCPUs (AMD EPYC, Intel Xeon).", "r²SCAN+rVV10 force constants by finite differences in VASP (5 atoms): 727 s on 8 vCPUs (AMD EPYC).", "search for the lowest product with the learned potential PET-MAD and D3(BJ) (122 atoms): 262 s on 16 vCPUs (Intel Xeon)."]}